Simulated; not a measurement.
{"formula": "Mg2MnCr3S8", "space_group": "R-3m", "property": "band gap", "method": {"name": "HSE06, without phonons or spin–orbit coupling", "program": "dft", "known_error": "In our tests HSE06 and r²SCAN disagreed on which magnets are half-metals, as on Co₂MnSi and Co₂FeSi, and we have no test of one spin's gap against measurement."}, "notes": ["HSE06 exaggerates a metal's splitting of the spins, and can make a half-metal of one that really has no such gap, or no moments.", "The calculation keeps the crystal's symmetry, so it could miss a gap that needs orbitals or charges to order, or atoms to pair.", "The remaining notes are on the crystal's structure and ground state.", "Without a U, r²SCAN can turn an insulating sulfide or selenide with moments into a metal, as r²SCAN did GaV₄S₈ in our tests, though most such metals had no gap in HSE06 either.", "r²SCAN can give a metal moments that are too large, or that the real one lacks, and can choose the wrong order."], "caution": "The crystal's structure or ground state is in some doubt; see the notes after the results.", "values": {"band_gap_eV": 0.0, "gap_of_one_spin_eV": 2.97}, "structure": {"cell": {"a": 7.218, "c": 17.668}, "sites": [["Mg", "6c", 0, 0, 0.3758], ["Mn", "3a", 0, 0, 0], ["Cr", "9d", 0.5, 0, 0.5], ["S", "6c", 0, 0, 0.2378], ["S", "18h", 0.1513, 0.8487, 0.0893]], "relaxed_in": "r²SCAN", "starting_structure": "a calculated one from the Materials Project"}, "ground_state": {"method": "r²SCAN", "program": "dft", "energy_above_hull_meV_per_atom": 26, "band_gap_eV": 0.0, "magnetic_order": "ferromagnetic"}, "notes_on_the_results": {"notes": ["It is a half-metal in HSE06: the minority spin has a gap of 2.97 eV, with the Fermi level about 1.2 eV above the gap's lower edge.", "In r²SCAN it is a half-metal too.", "The remaining notes are on the crystal's structure and ground state.", "The Mn ions lie on a symmetry axis and, by a rough count from the net moment, may have their d level partly filled, and no run started from a Jahn–Teller distortion that alternates from ion to ion. So r²SCAN could have missed a gap that needs such a distortion, or an order of the orbitals or charges."]}, "run_times": {"this_property": ["HSE06 single point with band energies (14 atoms, 4×4×4 k-mesh, bands at 3 k-points, spin-polarised): 3.6 min on 16 vCPUs (AMD EPYC).", "HSE06 single point with band energies (14 atoms, 4×4×4 k-mesh, bands at 3 k-points, spin-polarised): 2.5 min on 32 vCPUs (AMD EPYC).", "PBEsol+U single point, 6 runs (14 atoms, 2×2×2 k-mesh, spin-polarised): 5 to 24 s each on 4 vCPUs, summing to 73 s.", "PBEsol+U search for the lowest filling of the orbitals (14 atoms, 2×2×2 k-mesh, spin-polarised, light settings): 6 s on 4 vCPUs (AMD EPYC 9R45).", "Together these used 2.4 vCPU-hours."]}}